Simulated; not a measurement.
{"formula": "MoSe2", "space_group": "P6_3/mmc", "property": "Seebeck coefficient against doping and temperature", "of": {"carriers": "holes"}, "method": {"name": "Boltzmann equation at a constant relaxation time, on r²SCAN's bands with spin–orbit coupling and without rVV10", "program": "The DFT code and BoltzTraP2 26.3.1", "known_error": "In our tests on 18 doped crystals with gaps under 1 eV in r²SCAN, it missed 76 measured coefficients by 24 μV/K in the median, and nine in ten by under 100. Our checks add no k-points between the lines that a note describes, so a value can occasionally be off by several times what they show, above all where many bands cross near an edge, as in a supercell."}, "notes": ["Each mass is that of one parabolic band with as many holes and the same conductivity or Seebeck coefficient. Those are of the holes alone, and count the undoped crystal's own among them.", "The values without an axis are for grains of all orientations side by side.", "While one sign of carrier conducts, the coefficient depends on how the relaxation time changes with energy, and not on its length. The second set of values has scattering in proportion to the density of states, which in doped crystals missed measurements by more, nearly always falling short, and sometimes had the wrong sign.", "Doping only moves the Fermi level in the static crystal's bands, which is crude at 10²¹ per cm³. Phonon drag and polarons are left out, and whether the crystal can be so doped or so heated isn't calculated."], "caution": "Some of these results are doubtful; see the notes after them.", "structure": {"cell": {"a": 3.305, "c": 13.092}, "sites": [["Mo", "2c", "1/3", "2/3", 0.25], ["Se", "4f", "1/3", "2/3", 0.6234]], "relaxed_in": "r²SCAN+rVV10", "starting_structure": "a calculated one from the Materials Project"}, "values": {"net_doping_per_cm3": [1e+18, 1e+19, 1e+20, 1e+21], "seebeck_coefficient_microvolt_per_K": {"300 K": [485, 289, 118, 45], "600 K": [580, 383, 196, 83], "900 K": [419, 445, 258, 120]}, "seebeck_coefficient_with_scattering_by_density_of_states_microvolt_per_K": {"300 K": [440, 246, 86, -5], "600 K": [527, 330, 145, 10], "900 K": [509, 377, 186, 31]}, "seebeck_coefficient_by_axis_microvolt_per_K": {"a": {"300 K": [484, 289, 117, 51], "600 K": [580, 383, 197, 90], "900 K": [443, 449, 263, 128]}, "c": {"300 K": [486, 291, 122, 25], "600 K": [580, 383, 194, 60], "900 K": [358, 432, 244, 90]}}, "conductivity_over_relaxation_time_1e18_per_ohm_m_s": {"300 K": [0.031, 0.3, 3.0, 28], "600 K": [0.03, 0.3, 3.0, 28], "900 K": [0.04, 0.29, 2.9, 26]}, "conductivity_over_relaxation_time_by_axis_1e18_per_ohm_m_s": {"a": {"300 K": [0.034, 0.34, 3.3, 32], "600 K": [0.033, 0.33, 3.3, 32], "900 K": [0.043, 0.33, 3.2, 31]}, "c": {"300 K": [0.024, 0.24, 2.4, 21], "600 K": [0.024, 0.24, 2.4, 19], "900 K": [0.032, 0.23, 2.3, 17]}}, "undoped_seebeck_coefficient_microvolt_per_K": {"600 K": -200, "900 K": -113}, "undoped_seebeck_coefficient_with_scattering_by_density_of_states_microvolt_per_K": {"600 K": 424, "900 K": 334}, "undoped_seebeck_coefficient_by_axis_microvolt_per_K": {"a": {"600 K": -140, "900 K": -68}, "c": {"600 K": -330, "900 K": -214}}, "undoped_conductivity_over_relaxation_time_1e18_per_ohm_m_s": {"600 K": 0.0006, "900 K": 0.027}, "undoped_conductivity_over_relaxation_time_by_axis_1e18_per_ohm_m_s": {"a": {"600 K": 0.00061, "900 K": 0.029}, "c": {"600 K": 0.00056, "900 K": 0.025}}, "undoped_carriers_of_each_sign_per_cm3": {"600 K": 8500000000000000.0, "900 K": 4.3e+17}, "fermi_level_below_the_valence_band_top_eV": {"300 K": [-0.08, -0.02, 0.08, 0.34], "600 K": [-0.22, -0.09, 0.05, 0.32], "900 K": [-0.36, -0.2, 0.0, 0.29]}, "conductivity_mass_in_electron_masses": {"300 K": [0.92, 0.92, 0.93, 0.99], "600 K": [0.93, 0.93, 0.94, 1.0], "900 K": [0.96, 0.96, 0.97, 1.1]}, "seebeck_mass_in_electron_masses": {"300 K": [0.93, 0.94, 0.95, 1.5], "600 K": [0.98, 0.98, 1.0, 1.5], "900 K": [1.1, 1.1, 1.1, 1.5]}, "highest_power_factor_over_relaxation_time_1e10_W_per_m_K2_s": {"300 K": 5.7, "600 K": 19, "900 K": 37}, "doping_at_that_power_factor_per_cm3": {"300 K": 1e+21, "600 K": 1e+21, "900 K": 1e+21}, "seebeck_coefficient_at_that_power_factor_microvolt_per_K": {"300 K": 45, "600 K": 83, "900 K": 120}, "with_a_coefficient_of_at_least_100_microvolt_per_K": {"highest_power_factor_over_relaxation_time_1e10_W_per_m_K2_s": {"300 K": 4.2, "600 K": 16}, "doping_at_that_power_factor_per_cm3": {"300 K": 1e+20, "600 K": 5e+20}, "seebeck_coefficient_at_that_power_factor_microvolt_per_K": {"300 K": 120, "600 K": 101}}, "gap_of_these_bands_eV": 0.99}, "ground_state": {"method": "r²SCAN+rVV10", "program": "dft", "energy_above_hull_meV_per_atom": 0, "magnetic_order": "none"}, "notes_on_the_results": {"notes": ["The undoped crystal's own electrons and holes change the coefficient by 10 μV/K or more up to 10¹⁸ per cm³ at 900 K, and the second set's often at heavier doping and lower temperature too. Those values hang on the gap, and on giving electrons and holes the same relaxation time. r²SCAN usually makes a gap too narrow. HSE06 gives these bands a gap of 1.37 eV.", "The bands have a gap of 0.99 eV, against a gap of 1.00 eV without spin–orbit coupling.", "The sums count the calculated bands' states within 1.2 eV of the band edges, with BoltzTraP2's limit on the Fermi function's argument (fd._FD_XMAX) set to 60. For the second set, our script finds the mean squared velocity at each energy in bins of 0.005 meV, on up to eight randomly shifted k-meshes.", "BoltzTraP2 interpolated the bands from 301 k-points that symmetry leaves distinct, and misses further points near the edges by about 1 meV. The crystal's lattice planes lie up to 13.1 Å apart, so each k-point near a band edge was put on a line of 12 across the zone, at right angles to those planes. As a check, the sums were repeated with lines of half as many, and with a Fourier series that is smoother from one line to the next, each time with other random shifts. That changes the given tables of Seebeck coefficients and conductivities by 5% or less, with a coefficient's size taken as at least 86 μV/K and at most 500.", "The undoped values hang on the gap, and the coefficient above all on the assumption that electrons and holes have the same relaxation time. At 600 and 900 K the two sets disagree even in its sign, so the bands alone don't settle it. At 600 K they hold only for a perfect crystal, since a real one's defects can outnumber so few carriers. At 300 K so few carriers cross the gap that they aren't given.", "The highest power factor is sought among the dopings of 10¹⁷ to 10²¹ per cm³ that give the coefficient the carriers' own sign, and leave the Fermi level within 0.5 eV of the gap. At 300, 600 and 900 K it is still rising at one of those limits. At 300 and 600 K its coefficient is under 100 μV/K in size, so the carriers' own conduction of heat would leave a poor thermoelectric.", "The remaining notes are on the crystal's structure and ground state.", "At its size, the gap in r²SCAN+rVV10 is typically 20 to 40% too narrow, by our tests, and can be under half the real one."]}, "run_times": {"this_property": ["r²SCAN single point, 2 runs (6 atoms): 7 s (98 k-points) and 13 s (363 k-points) on 4 vCPUs (Intel Xeon).", "r²SCAN single point with band energies, 2 runs (6 atoms, 98 k-points): 4 s (bands at 70 k-points) and 11 s (bands at 18 k-points) on 4 vCPUs.", "r²SCAN+SOC single point with band energies, 3 runs (6 atoms, 98 k-points): from 32 s (bands at 10 k-points) to 4.0 min (bands at 195 k-points) on 4 vCPUs, summing to 5.8 min.", "r²SCAN+SOC single point with band energies (6 atoms, 98 k-points, bands at 106 k-points): 22 s on 16 vCPUs (AMD EPYC).", "BoltzTraP2, band interpolation and Boltzmann transport, 3 runs (6 atoms, 8 bands): from 13 s to 21 s (both of those: 301 irreducible k-points) on 4 vCPUs (AMD EPYC), summing to 51 s.", "Together these used 35 vCPU-minutes."]}}